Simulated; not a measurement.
{"formula": "Sr2Ag2Au", "space_group": "C2/m", "property": "plasma frequency and Fermi velocity", "method": {"name": "r²SCAN", "program": "The DFT code and BoltzTraP2 26.3.1", "known_error": "In our tests on 28 metals, its plasma frequencies missed the measured ones by 13% in the median and were mostly too high, most of all in the magnets Fe and FeSn, at 1.7 and 2.6 times the measured."}, "notes": ["BoltzTraP2 interpolated the bands from 13208 irreducible k-points. The sums over the Fermi surface are at 300 K, without spin–orbit coupling. The plasma frequency is Drude's, unscreened. All electrons are taken to have one mean free path λ, which isn't calculated. Correlations that make electrons heavier are left out."], "structure": {"cell": {"a": 11.362, "b": 4.627, "c": 11.79, "beta": 116.23}, "sites": [["Sr", "4i", 0.0258, 0, 0.3458], ["Sr", "4i", 0.1962, 0, 0.1207], ["Ag", "4i", 0.3622, 0, 0.4419], ["Ag", "4i", 0.4817, 0, 0.1105], ["Au", "4i", 0.2774, 0, 0.6677]], "relaxed_in": "r²SCAN", "starting_structure": "a calculated one from the Alexandria database"}, "values": {"plasma_frequency_eV": 3.42, "rms_fermi_velocity_1e5_m_per_s": 5.3, "resistivity_times_mean_free_path_1e-16_ohm_m2": 24.6, "lowest_plasma_frequency_eV": 3.04, "highest_plasma_frequency_eV": 3.78, "resistivity_times_mean_free_path_along_best_axis_1e-16_ohm_m2": 22.0, "resistivity_times_mean_free_path_along_worst_axis_1e-16_ohm_m2": 32.1}, "ground_state": {"method": "r²SCAN", "program": "dft", "energy_above_hull_meV_per_atom": 39, "magnetic_order": "none"}, "notes_on_the_results": {"notes": ["The plasma frequency is 3.78 eV at 16° from the normal to the ab plane, 3.41 along b and 3.04 at 16° from a, with a root mean square of 3.42. On their own k-mesh, these sums have 0.44 states per eV and atom at the Fermi level.", "The resistivity times λ is 22.0 × 10⁻¹⁶ Ω m² along b, 22.1 at 9° from [101] and 32.1 at 11° from [10−1], with a harmonic mean of 24.6."]}, "run_times": {"this_property": ["r²SCAN single point with band energies, 26 runs (10 atoms, 200 k-points): from 9 s (bands at 82 k-points) to 63 s (bands at 1,101 k-points) on 16 vCPUs, summing to 18 min.", "BoltzTraP2, band interpolation and Boltzmann transport, 4 runs (10 atoms, 5 bands): from 4 s (82 irreducible k-points) to 14 s (1,639 irreducible k-points) on 4 vCPUs (AMD EPYC), summing to 29 s.", "BoltzTraP2, band interpolation and Boltzmann transport, 2 runs (10 atoms, 5 bands): 52 s (4,526 irreducible k-points) and 14 min (13,208 irreducible k-points) on 32 vCPUs (AMD EPYC).", "Together these used 13 vCPU-hours."]}}